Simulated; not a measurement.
{"fragment": "CH3CHO", "formula": "C2H4O", "face": "Ru(10-15)", "about": "Part of a network of reactions for the thermal atomic layer deposition of Ru on itself. The slab was cut from the crystal at rev-vdW-DF2's lattice (a = 2.711, c = 4.276 Å), and is 7.2 Å thick, with its lowest 50% of atoms held. It has narrow (0001) terraces, between steps of both close-packed sorts. In rev-vdW-DF2's tests of this slab with Cl, CO and an adatom, a finer k-mesh than the energies' moved an energy of adsorption by up to 0.01 eV (0.6%), a wider cell (where the site was the same) by 0.01 eV (0.6%), and more held layers by 0.13 eV (7.0%), where the percentages are of those energies' mean size.", "method": "Plane-wave PAW DFT. rev-vdW-DF2 made the structures and vibrations, from starts that learned potentials proposed, and r²SCAN+rVV10, optB88-vdW and RPBE are single points on those structures. optB88-vdW is close kin to rev-vdW-DF2, so their agreement shows little, and RPBE has no dispersion, so it binds large fragments too weakly. A star marks what is adsorbed. Each fragment is alone in its cell on a clean face, where a film that grows is crowded and rough. Energies are electronic, with no zero-point energy unless they say so. The slab is Ru80, with its lowest 40 atoms held, in a cell of 1.35 nm² by 25 Å, with a dipole correction. Its k-mesh is 2×2 shifted for structures and 3×3 for energies, which are extrapolated from a Gaussian smearing of 0.2 eV. Each energy had a search for lower electronic states. rev-vdW-DF2's also tested for a magnet, and the other methods have spin only where it found one. Free molecules and solids were relaxed in rev-vdW-DF2 too, in cells and meshes of their own, and each method has one cutoff for them and the slab. Atoms count as bonded within 1.22 times the sum of their covalent radii plus 0.1 Å, and hollows of different stacking aren't told apart. Wavenumbers are with the slab held still, so by the reduced mass the stretch of a bond to one of its atoms is too low, by up to about half where that atom is much the lighter.", "search": "The learned potential PET-MAD relaxed 112 starts, which were made by docking it at random sites. It then tried 64 changes to the lowest. Another learned potential relaxed 144 more starts. DFT relaxed 5 of the proposed structures.", "known_errors": ["Against 9 binding energies of H, O and small molecules on Ru, Rh and Ir, derived from measurements, the mean absolute error was 0.33 eV (29% of the mean size) in rev-vdW-DF2, 0.49 (43%) in r²SCAN+rVV10, 0.33 (29%) in optB88-vdW and 0.29 (25%) in RPBE. In rev-vdW-DF2, all of them were too strong. RPBE's error is mostly that of NH₃ and two alkanes, which it binds too weakly or not at all. In rev-vdW-DF2, 7 differences between them of over 0.2 eV (0.61 on average) were 25% off, and 100% had the right sign. So rev-vdW-DF2 missed our pass mark (0.2 eV and 25%, with differences under 50% off and 85% right in sign). Trends between faces are barely tested. No measured case had a halogen, a precursor or a large ligand, or was on Mo or a compound.", "A random 75 early fragments were searched again, about three times as hard and from another seed. In rev-vdW-DF2 that found a state over 0.1 eV lower (3% of a mean formation energy) in 6 of them, by at most 0.8 eV. The larger ones among them had had about 50 to 65 starts on PET-MAD, where later ones have 112."], "first_starts_that_became_something_else_on_PET-MAD": {"CH3CO* + H*": 1}, "adsorption_energy_eV": {"reaction": "CH3CHO(g) → CH3CHO*", "rev-vdW-DF2": -1.77, "r²SCAN+rVV10": -2.07, "optB88-vdW": -1.71, "RPBE": -0.88, "range": "1.19 eV, 74% of their mean size (0.36 eV without RPBE)", "signs": "agree"}, "formation_energy_eV": {"reaction": "2 CH4(g) + H2O(g) → CH3CHO* + 3 H2(g)", "rev-vdW-DF2": 0.78, "r²SCAN+rVV10": 0.8, "optB88-vdW": 0.78, "RPBE": 1.83, "range": "1.05 eV, 100% of their mean size (0.02 eV without RPBE)", "signs": "agree"}, "desorption": {"about": "Whole, by detailed balance with an ideal gas, assuming that every collision sticks with no barrier, on 15 sites a nm². It may react sooner. The adsorbate's atoms vibrate harmonically on a rigid slab, with imaginary modes and those under 50 cm⁻¹ raised to that, which understates the entropy of what is loosely bound.", "°C": [200, 300, 400], "rev-vdW-DF2_zero_point_change_on_adsorbing_eV": 0.01, "free_energy_of_adsorption_at_10_Pa_eV": {"rev-vdW-DF2": [-0.46, -0.18, 0.09], "r²SCAN+rVV10": [-0.76, -0.48, -0.21], "optB88-vdW": [-0.39, -0.12, 0.15], "RPBE": [0.43, 0.71, 0.98]}, "log10_rate_constant_per_s": {"rev-vdW-DF2": [-0.8, 2.4, 4.7], "r²SCAN+rVV10": [-4.0, -0.2, 2.4], "optB88-vdW": [-0.1, 3.0, 5.1], "RPBE": [8.7, 10.3, 11.3], "range": [12.7, 10.5, 8.9], "range_without_RPBE": [3.9, 3.2, 2.7]}}, "in_rev-vdW-DF2": {"bonded": "C to 1 Ru (×2); H to 1 Ru; O to 1 Ru", "bonds_to_the_slab_Å": {"C1–Ru(s)": [2.39], "H4–Ru(s)": [1.89], "C5–Ru(s)": [2.18], "O7–Ru(s)": [1.95]}, "own_bonds_Å": {"C1–H2": 1.1, "C1–H3": 1.1, "C1–H4": 1.19, "C1–C5": 1.49, "C5–H6": 1.1, "C5–O7": 1.36}, "bader_charge_e": -0.42, "bader_charges_e": {"C1": -0.06, "H2": 0.05, "H3": 0.07, "H4": -0.01, "C5": 0.46, "H6": 0.06, "O7": -0.99}, "work_function_eV": {"clean": 4.87, "with_it": 4.6}, "d_band_centre_of_the_bonded_atoms_when_clean_eV": -1.32, "largest_move_of_a_slab_atom_Å": 0.09, "wavenumbers_cm-1": "79 111 131 275 288 378 456 531 770 869 996 1036 1128 1248 1309 1378 1540 2052 2975 2979 3055", "poses_and_their_eV_above_it_on_the_structures_mesh": [["C to 1 Ru (×2); H to 1 Ru; O to 1 Ru", 0.0], ["C to 1 Ru; H to 1 Ru; O to 1 Ru", 0.07], ["C to 1 Ru; O to 2 Ru", 0.09], ["C to 1 Ru; H to 1 Ru; O to 1 Ru", 0.2], ["C to 1 Ru; O to 2 Ru", 0.24]], "structure_Å": "C1 0.00 0.00 2.32; H2 -0.60 0.72 2.90; H3 0.81 -0.45 2.92; H4 0.62 0.71 1.59; C5 -0.83 -1.03 1.64; H6 -1.92 -0.91 1.65; O7 -0.42 -2.32 1.70; Ru(s) -0.04 0.08 -0.06; Ru(s) 0.29 -2.59 -0.10"}, "run_times": ["a search for a fragment's poses with the learned potential PET-MAD (87 atoms): 445 s on 16 vCPUs (AMD EPYC).", "relaxations with a learned potential, and not DFT (87 atoms): 28 s on one shared H100.", "rev-vdW-DF2 relaxation of a slab, 6 runs (80 to 87 atoms): 45 to 370 s each on 16 vCPUs (AMD EPYC, Intel Xeon).", "rev-vdW-DF2 single point on a slab, with a search for lower electronic states, 4 runs (80 to 87 atoms): 31 to 961 s each on 16 vCPUs (AMD EPYC, Intel Xeon).", "r²SCAN+rVV10 single point on a slab, with a search for lower electronic states, 2 runs (80 to 87 atoms): 170 to 294 s each on 16 vCPUs (AMD EPYC, Intel Xeon).", "optB88-vdW single point on a slab, with a search for lower electronic states, 2 runs (80 to 87 atoms): 45 to 93 s each on 16 vCPUs (AMD EPYC).", "RPBE single point on a slab, with a search for lower electronic states, 2 runs (80 to 87 atoms): 39 to 68 s each on 16 vCPUs (AMD EPYC).", "rev-vdW-DF2 force constants of an adsorbate by finite differences in the DFT code, 2 runs (87 atoms): 468 to 758 s each on 16 vCPUs (AMD EPYC)."]}